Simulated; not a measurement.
{"formula": "Ba3V2O8", "space_group": "R-3m", "property": "lattice thermal conductivity", "of": {"temperature_K": 600}, "method": {"name": "the phonons' Boltzmann equation with three-phonon, four-phonon and isotope scattering, and wave-like tunnelling between branches, on forces from r²SCAN", "program": "The DFT code, phono3py 4.13 and FourPhonon 1.3, with our own scripts for the force constants", "known_error": "In our tests near 300 K, some in PBEsol, crystals that were too anharmonic for this method or had imaginary modes came out at 0.3 to 4 times the measured value."}, "notes": ["Wavevectors q are in the reciprocal axes of the conventional cell.", "The remaining notes are on the crystal's structure and ground state.", "In our tests on thirteen oxides of pentavalent V, the gap in r²SCAN was from 13% narrower than the measured one to 30% wider, and more often wider."], "caution": "Some of these results are doubtful; see the notes after them.", "values": {"conductivity_W_per_m_K": null}, "structure": {"cell": {"a": 5.79, "c": 21.345}, "sites": [["Ba", "3a", 0, 0, 0], ["Ba", "6c", 0, 0, 0.2051], ["V", "6c", 0, 0, 0.4072], ["O", "6c", 0, 0, 0.3277], ["O", "18h", 0.161, 0.839, 0.5657]], "relaxed_in": "r²SCAN", "starting_structure": "a measured one from the Crystallography Open Database"}, "ground_state": {"method": "r²SCAN", "program": "dft", "energy_above_hull_meV_per_atom": 0, "magnetic_order": "none"}, "notes_on_the_results": {"notes": ["The conductivity isn't settled, since the calculation gives its phonons a mean width of 19.2% of their frequencies, counting none as over 100%, which is too wide for the method, whose limit is 8%. That width may be the method's error, since the crystal has stiff bonds, with phonons up to 933 cm⁻¹, and where such bonds swing, as in a molecular ion, this method can overstate four-phonon scattering. Without four-phonon scattering, whose calculated rates are unsure once they are so high, the mean width would be 6.9%. The fitted force constants give no imaginary phonon.", "The solution itself came to 0.71 W/(m K), as a mean over directions. That and the figures below may be far off, and count as no values. In our tests, crystals that were too anharmonic mostly came out at 0.4 to 0.9 times their measured conductivities, but CuI at 4 times. The force constants were fitted to the forces in 88 randomly displaced supercells, with Born charges found by perturbation theory with r²SCAN.", "By direction, the solution came to 0.71 W/(m K) in the plane of a and b, and 0.73 along c.", "The heat capacity is 2.41 MJ/(m³ K). In displacements as large as classical thermal motion's, the cubic forces are 22% of the harmonic ones. The strongest bonds set that figure, which says little of a loosely held atom. Over all the modes, most of which carry little heat, the phonons' widths are on average 19.2% of their frequencies, and would be 6.9% without four-phonon scattering. Four-phonon collisions make 54% of the scattering of those that carry the heat.", "Half of the heat is carried by phonons below 88 cm⁻¹, and nine tenths below 410, in a spectrum that reaches 933 and whose widest gap runs from 419 to 790. Half is carried by free paths of over 0.54 nm, in modes that hold 4.4% of the heat capacity. Half is carried by phonons that are faster than 1.7 km/s, and half by those that live longer than 0.36 ps. These medians follow whichever modes still carry the heat, so more scattering can raise them.", "By frequency, in steps of 100 cm⁻¹ from zero, the shares of the heat are 54, 20, 1, 14, 1, 0, 0, 0 and 8%, with 1% above 900. By branch, counted from the lowest at each wavevector, the first 6 carry 5, 25, 6, 5, 6 and 4%, and the other 33 together 48%.", "These are the 8 modes with the largest shares of the heat on this mesh of 729 wavevectors, each with its number of equivalent wavevectors, its frequency, speed and lifetime, and their joint share: branch 2 at q = (1/9, 0, 0), ×6, 20 cm⁻¹, 2.7 km/s, 6.2 ps, 6.6%; branch 2 at q = (0, 1/9, 1/3), ×6, 24 cm⁻¹, 2.6 km/s, 6.1 ps, 4.7%; branch 2 at q = (1/9, 0, 1/3), ×6, 25 cm⁻¹, 2.6 km/s, 4.0 ps, 3.2%; branch 1 at q = (1/9, 0, 0), ×6, 17 cm⁻¹, 2.2 km/s, 2.1 ps, 1.5%; branch 2 at q = (1/9, 1/9, 1/3), ×12, 37 cm⁻¹, 2.4 km/s, 1.2 ps, 1.3%; branch 2 at q = (0, 0, 1/3), ×2, 14 cm⁻¹, 2.6 km/s, 5.5 ps, 1.2%; branch 1 at q = (0, 0, 1/3), ×2, 14 cm⁻¹, 2.6 km/s, 5.5 ps, 1.2%; branch 5 at q = (0, 1/9, 2/3), ×6, 66 cm⁻¹, 4.7 km/s, 0.59 ps, 1.1%. The modes nearest Γ also stand for the longer waves that the mesh misses, so their shares, and those of the lowest frequencies, depend on the mesh. The four-phonon rates are sampled at random, so the lifetime and share of a mode that is scattered mostly that way can be far off.", "It would be 76% higher without four-phonon scattering, the same with one isotope of each element, and the same by relaxation times. Tunnelling between modes gives 68% of it, or 0.48 W/(m K), which is left out of the shares of the heat above. Tunnelling isn't calculated again for any figure in grains, with one isotope or without four-phonon scattering. Our own correction for the longest sound waves, which phono3py's mesh samples poorly, gives 3% of the conductivity. In grains of 100 nm, whose walls scatter every phonon, it is 0.70 W/(m K), or 99% as much.", "At 600 K its phonons are strongly damped. Heat then also shifts their frequencies, which is left out, and can change the value by a third or more. The widths and the four-phonon share may be too high, and the conductivity too low, since the crystal has stiff bonds, with phonons up to 933 cm⁻¹, and where such bonds swing, as in a molecular ion, this method can overstate four-phonon scattering.", "A separate calculation of its harmonic spectrum, by frozen waves, found no imaginary mode at its own wavevectors."]}, "run_times": {"this_property": ["Drawing of randomly displaced supercells: 2 s on 4 vCPUs (Intel Xeon).", "r²SCAN single point, 26 runs: from 22 s (39 atoms, 2×2×2 k-mesh) to 66 s (52 atoms, 6 k-points) on 4 vCPUs, summing to 19 min.", "r²SCAN single point, 66 runs: from 14 s (39 atoms, 12 k-points) to 55 s (65 atoms, 12 k-points) on 16 vCPUs, summing to 28 min.", "r²SCAN DFPT permittivity and Born charges with their ground state (13 atoms, 4×4×4 k-mesh, 4×4×4 k-mesh for the field's response in a reduced basis): 2.2 min on 16 vCPUs (AMD EPYC).", "phono3py and FourPhonon, phonon Boltzmann transport with three-phonon scattering and randomly sampled four-phonon processes, after a fit of force constants to given forces (13 atoms, 729 three-phonon q-points): 4.3 min on 16 vCPUs (AMD EPYC).", "Together these used 11 vCPU-hours."]}}